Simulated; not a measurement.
{"formula": "SmMnB4", "space_group": "Pbam", "property": "magnetic moments under pressure", "method": {"name": "r²SCAN, from cells of slightly less and more volume with the shape and atoms relaxed, at 0 K", "program": "our DFT code", "known_error": "In our tests of r²SCAN on three strongly magnetic metals, the net moment's fall with pressure was within 12% of the measured one in two of them, but three times too small in YFe₂, and in 29 crystals whose d ln m/d ln V was 1 or more, another meta-GGA found no magnetic order in half, and typically differed by a factor of two in the rest; none of those tests used our PAW files with 4f in the core."}, "notes": ["The remaining notes are on the crystal's structure and ground state.", "Sm is calculated as trivalent, with its 4f electrons held in the core, so their moment and levels are left out. Its PAW file is pslibrary's, regenerated with an added f projector that was set by agreement with VASP.", "r²SCAN can give a metal moments that are too large, or that the real one lacks, and can choose the wrong order."], "caution": "The crystal's structure or ground state is in some doubt; see the notes after the results.", "structure": {"cell": {"a": 6.009, "b": 11.653, "c": 3.481}, "sites": [["Sm", "4g", 0.1259, 0.1511, 0], ["Mn", "4g", 0.132, 0.4143, 0], ["B", "4h", 0.023, 0.6893, 0.5], ["B", "4h", 0.1114, 0.5459, 0.5], ["B", "4h", 0.1395, 0.9672, 0.5], ["B", "4h", 0.218, 0.8159, 0.5]], "relaxed_in": "r²SCAN", "starting_structure": "a calculated one from the Materials Project"}, "values": {"log_moment_slope_with_log_volume": 2.33, "hydrostatic_bulk_modulus_GPa": 175}, "ground_state": {"method": "r²SCAN", "program": "our DFT code", "energy_above_hull_meV_per_atom": 0, "magnetic_order_without_4f_moments": "antiferromagnetic"}, "notes_on_the_results": {"notes": ["With 2% less and more volume (steps of 0.02 in ln V), and the shape and atoms relaxed, in the same magnetic order, the pressure changes by +3.65 and −3.33 GPa, which is a bulk modulus of 175 GPa. Each 1% of volume changes a by 0.28%, b by 0.28% and c by 0.44%.", "The integral of the spin density's size, which is 0.51 μB per atom, changes by −4.72% when squeezed and by +4.62% when stretched, so d ln m/d ln V is 2.33.", "The remaining notes are on the crystal's structure and ground state.", "Learned potentials relaxed some other structures of this formula and put them higher, and DFT didn't calculate them, so one may still be lower."]}, "run_times": {"this_property": ["Our DFT code, r²SCAN relaxation in a fixed cell, 7 runs (48 atoms, 192 k-points, spin-polarised): from 2.3 min (2 steps) to 4.2 min (4 steps) on 16 vCPUs (AMD EPYC), summing to 21 min."]}}